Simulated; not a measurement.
{"reaction": "Al(dmap)3 + H2O → Al(OH)(dmap)2 + Hdmap", "what": "Exchange of dmap in tris(1-dimethylamino-2-propoxo)aluminium with H2O, in the gas", "ligands": {"dmap": "1-dimethylamino-2-propoxo", "OH": "hydroxo"}, "about": "Each species is calculated as one uncharged molecule in vacuum, in its lowest form found, whatever its form in a real solid, liquid or vapour. Molecules are chosen to fill series, and some have never been made.", "series": ["Exchange of dmap in M(dmap)3 with H2O, in the gas", "Exchange of X in AlX3 with H2O, in the gas"], "method": {"program": "The DFT code, in Gaussian basis sets, with all electrons and scalar relativity (X2C).", "structures": "Shapes, conformers and spins were searched with the learned potential OrbMol-v2. The lowest few of each spin were then relaxed in PBE0-D3(BJ), which also gave the harmonic vibrations. That used x2c-TZVPPall on C and H, and the energies' basis on other atoms.", "energies": "Single points on those structures, each with a search for lower electronic states, in x2c-TZVPPall (quadruple zeta from K on) with added diffuse functions, and with no counterpoise correction. Open shells are unrestricted, and so is a singlet where that lowers it. Each species has the spin that is lowest in ωB97M-V, which is the main method. ωB97M(2) is a double hybrid.", "thermal_terms": "An ideal gas at 1 bar, of rigid rotors with PBE0-D3(BJ)'s unscaled harmonic vibrations. The entropy of modes under about 100 cm⁻¹ is damped by Grimme's formula. Only one conformer counts, so entropies and free energies of floppy molecules are rough. All the methods share these terms, and the spin–orbit shift.", "charges_and_bond_orders": "Intrinsic charges and spin populations come from the DFT code's own form of intrinsic atomic orbitals, and bond orders are Wiberg–Mayer indices in similar orbitals.", "spin_orbit_coupling": "Only degenerate radicals' first-order lowering is counted, from their PBE0 orbitals, or for a free atom from the DFT code's built-in PBE atom."}, "check_against_measurements": "This reaction counts as unchecked, as the check had too few cases like it. On 30 measured exchange enthalpies (nearly all the mean, per ligand, of replacing all of a centre's halides, methyls or hydrides with HF or water), ωB97M-V is off by a mean of 5 kJ/mol (11%), and passes the marks that were set beforehand.", "check_of_the_search": "Of 139 random reactions that were searched again, with 2.5 times the effort and other random starts, 0 of 263 species and 2 of 32 saddles came out over 4 kJ/mol lower. The largest fall in a barrier was 41 kJ/mol (13%). The reaction enthalpies moved by a mean of 0.1 kJ/mol (0.04%). That leaves out 1 whose repeat hadn't ended.", "products_less_reactants": {"enthalpy_at_298_K_kJ_per_mol": {"ωB97M-V": -1.3, "PBE0-D3(BJ)": -3.8, "r²SCAN-D4": -6.5, "ωB97M(2)": -5.3}, "agreement": "The 4 values leave its sign open, as at least one is within 4 kJ/mol of zero. They span 5 kJ/mol.", "its_parts_kJ_per_mol": {"ωB97M-V electronic energy": -2.8, "spin–orbit shift": 0.0, "PBE0-D3(BJ) zero-point energy": 6.1, "heating to 298 K": -4.6}, "PBE0-D3(BJ)_entropy_at_298_K_J_per_mol_K": 51, "ωB97M-V_Gibbs_energy_at_1_bar_kJ_per_mol": {"298 K": -17, "500 K": -29, "700 K": -42}, "D3(BJ)_dispersion's_part_of_PBE0's_value_kJ_per_mol": 24.5}, "barrier": {"path": "One step, in the reactant's spin, in which one molecule of the co-reactant binds to the centre, and passes a hydrogen to the leaving ligand's donor atom. No other mechanism was searched, and one may be faster. Any complex of the two reactants isn't calculated here. Where a Lewis acid meets a base such as NH3 or H2O, the barrier from their complex can be higher by 100 kJ/mol or more.", "search": "It's the lowest found in 32 tries with the learned potential OrbMol-v2, refined in PBE0-D3(BJ). Only the potential's own saddle, which lies close by, was followed downhill to both sides.", "check_against_measurements": "This kind of step is unchecked, as the check had no such case. A check on 9 measured activation energies (of β-hydride elimination from alkyls of B, Al and Ga, and of the decay of SiH4, Si2H6 and GeH4) missed its marks, as only 5 gave a saddle in PBE0. With ωB97M-V added for such saddles, 9 of the same cases give one, and ωB97M-V is off by a mean of 10 kJ/mol (6.3%), and most on Si2H6, whose saddle lies under its products. Its changes between like molecules are 83% off, and too few are clear for a verdict.", "from_the_separate_reactants_to_the_saddle_without_tunnelling": {"enthalpy_at_298_K_kJ_per_mol": {"ωB97M-V": 22.4, "PBE0-D3(BJ)": 20.3, "r²SCAN-D4": 11.7, "ωB97M(2)": 25.9}, "agreement": "The 4 values agree on its sign. They span 14 kJ/mol, or 63% of ωB97M-V's.", "its_parts_kJ_per_mol": {"ωB97M-V electronic energy": 27.1, "spin–orbit shift": 0.0, "PBE0-D3(BJ) zero-point energy": 2.8, "heating to 298 K": -7.4}, "PBE0-D3(BJ)_entropy_at_298_K_J_per_mol_K": -175, "ωB97M-V_Gibbs_energy_at_1_bar_kJ_per_mol": {"298 K": 74, "500 K": 109, "700 K": 144}, "D3(BJ)_dispersion's_part_of_PBE0's_value_kJ_per_mol": -14.5}, "saddle_in_PBE0-D3(BJ)": {"imaginary_wavenumber_cm⁻¹": 915, "breaking": [{"bond": "O–H", "length_Å": 1.193, "order": 0.42}, {"bond": "Al–O", "length_Å": 2.026, "order": 0.33}], "forming": [{"bond": "O–H", "length_Å": 1.214, "order": 0.4}, {"bond": "Al–O", "length_Å": 1.912, "order": 0.41}], "moving_hydrogen's_intrinsic_charge_e": 0.37, "centre's_intrinsic_charge_e": 1.23, "atoms_Å": "Al 0.000 0.000 0.000; O -1.426 -0.571 -1.320; C -1.197 -1.814 -1.916; C -2.132 -2.050 -3.084; C 0.257 -1.858 -2.349; N 1.127 -1.477 -1.229; C 2.380 -0.934 -1.744; C 1.445 -2.653 -0.412; H -1.370 -2.585 -1.155; H -1.979 -1.291 -3.855; H -1.968 -3.034 -3.529; H -3.168 -1.990 -2.750; H 0.392 -1.122 -3.147; H 0.544 -2.839 -2.749; H 2.182 -0.022 -2.304; H 3.027 -0.693 -0.904; H 2.879 -1.660 -2.397; H 2.035 -3.367 -1.001; H 0.532 -3.118 -0.055; H 2.011 -2.335 0.461; O 1.518 0.665 0.651; C 2.152 1.882 0.773; C 3.041 1.861 2.010; C 3.015 2.253 -0.437; N 2.286 2.586 -1.658; C 1.628 3.875 -1.548; C 3.183 2.591 -2.796; H 1.430 2.704 0.910; H 3.516 2.828 2.195; H 3.820 1.103 1.896; H 2.445 1.593 2.883; H 3.664 1.401 -0.652; H 3.672 3.097 -0.162; H 1.092 4.092 -2.473; H 0.901 3.861 -0.739; H 2.349 4.687 -1.362; H 3.978 3.348 -2.696; H 3.659 1.615 -2.903; H 2.624 2.805 -3.709; O -0.359 -1.305 1.170; C -0.863 -0.987 2.415; C 0.032 -1.494 3.532; C -1.034 0.531 2.527; N -1.431 1.062 1.217; C -1.360 2.519 1.204; C -2.800 0.656 0.895; H -1.856 -1.454 2.545; H 0.121 -2.579 3.474; H -0.364 -1.233 4.518; H 1.029 -1.061 3.424; H -1.762 0.809 3.300; H -0.070 0.980 2.774; H -1.518 2.876 0.187; H -0.378 2.842 1.542; H -2.118 2.953 1.868; H -3.074 1.054 -0.080; H -2.862 -0.427 0.842; H -3.495 1.035 1.655; O -0.186 1.304 -1.385; H -0.865 0.404 -1.774; H 0.672 1.611 -1.734"}}, "rates": {"method": "Transition-state theory for this one path, with no tunnelling or recrossing, for a free precursor molecule in 100 Pa of the co-reactant. It's capped where the step or its reverse would outrun the collisions of hard spheres 5 Å across. Where the two bind by over about 90 kJ/mol, most of the precursor can be held as their complex, and reacts more slowly than this. It's the forward rate alone, in the high-pressure limit, so a small molecule at a reactor's pressure can be far slower, and a surface far faster. The rates aren't checked against measurements, and an error of 10 kJ/mol changes one 8-fold at 300 °C. The methods share their entropies, whose error can be tenfold too, and isn't in the spread.", "200 °C": {"log10_of_the_rate_per_s": {"ωB97M-V": -1.6, "PBE0-D3(BJ)": -1.3, "r²SCAN-D4": -0.4, "ωB97M(2)": -1.9}, "spread_across_methods_in_powers_of_ten": 1.6, "in_ωB97M-V": {"set_by": "the saddle", "ΔH_kJ_per_mol": 22, "log10_of_the_prefactor_of_exp(−ΔH/RT)_per_s": 0.8}}, "300 °C": {"log10_of_the_rate_per_s": {"ωB97M-V": -1.0, "PBE0-D3(BJ)": -0.8, "r²SCAN-D4": -0.1, "ωB97M(2)": -1.4}, "spread_across_methods_in_powers_of_ten": 1.3, "in_ωB97M-V": {"set_by": "the saddle", "ΔH_kJ_per_mol": 22, "log10_of_the_prefactor_of_exp(−ΔH/RT)_per_s": 1.0}}, "400 °C": {"log10_of_the_rate_per_s": {"ωB97M-V": -0.6, "PBE0-D3(BJ)": -0.5, "r²SCAN-D4": 0.2, "ωB97M(2)": -0.9}, "spread_across_methods_in_powers_of_ten": 1.1, "in_ωB97M-V": {"set_by": "the saddle", "ΔH_kJ_per_mol": 22, "log10_of_the_prefactor_of_exp(−ΔH/RT)_per_s": 1.1}}}, "species": [{"species": "Al(dmap)3", "name": "tris(1-dimethylamino-2-propoxo)aluminium", "formula": "C15H36AlN3O3", "spin": "singlet", "starts_relaxed": {"by the learned potential": 40, "by DFT, until clearly higher": 3}, "in_PBE0-D3(BJ)": {"bonds_to_the_centre": [{"ligand": "dmap", "count": 1, "binds": "by 2 of its 2 possible donor atoms", "distances_Å": {"Al–O": 1.77, "Al–N": 2.11}, "sum_of_those_bonds'_orders": 0.96, "ligand's_intrinsic_charge_e": -0.35}, {"ligand": "dmap", "count": 1, "binds": "by 2 of its 2 possible donor atoms", "distances_Å": {"Al–O": 1.769, "Al–N": 2.132}, "sum_of_those_bonds'_orders": 0.93, "ligand's_intrinsic_charge_e": -0.35}, {"ligand": "dmap", "count": 1, "binds": "by 1 of its 2 possible donor atoms", "distances_Å": {"Al–O": 1.735, "Al–N": 4.043}, "sum_of_those_bonds'_orders": 0.65, "relaxed_force_constant_N_per_m": 296, "ligand's_intrinsic_charge_e": -0.53}], "angles_degrees": {"N–Al–N": [162], "N–Al–O": [83, 85, 88, 90, 98, 100], "O–Al–O": [111, 119, 130]}, "centre's_charge_e": {"intrinsic": 1.24, "Bader": 2.54}, "dipole_moment_D": 0.71, "highest_filled_level_eV": -6.14, "orbital_gap_eV": 5.93, "zero_point_energy_kJ_per_mol": 1368.1, "entropy_at_298_K_J_per_mol_K": 716, "strongest_harmonic_infrared_bands_[cm⁻¹,km/mol]": [[1183, 236], [1235, 149], [2933, 147], [2938, 252], [3018, 287]], "atoms_Å": "Al 0.000 0.000 0.000; O -1.479 0.429 -0.872; C -2.517 1.052 -0.190; C -3.867 0.524 -0.629; C -2.307 0.844 1.307; N -0.882 1.042 1.609; C -0.536 0.489 2.916; C -0.528 2.462 1.570; H -2.503 2.135 -0.404; H -3.927 -0.551 -0.448; H -4.005 0.698 -1.697; H -4.682 1.017 -0.092; H -2.539 -0.195 1.557; H -2.932 1.511 1.915; H -0.812 -0.562 2.936; H 0.540 0.574 3.063; H -1.056 1.028 3.717; H -1.105 3.018 2.319; H -0.736 2.873 0.584; H 0.537 2.566 1.760; O 1.489 0.925 0.238; C 2.605 0.642 -0.535; C 3.813 0.327 0.326; C 2.292 -0.536 -1.466; N 0.892 -0.437 -1.886; C 0.695 0.692 -2.796; C 0.424 -1.659 -2.526; H 2.855 1.518 -1.157; H 3.595 -0.529 0.968; H 4.050 1.181 0.962; H 4.691 0.098 -0.284; H 2.393 -1.468 -0.905; H 2.968 -0.571 -2.330; H 0.980 1.619 -2.302; H 1.300 0.565 -3.703; H -0.359 0.755 -3.054; H 0.946 -1.838 -3.474; H 0.593 -2.506 -1.866; H -0.645 -1.569 -2.719; O 0.119 -1.564 0.743; C -0.317 -2.870 0.679; C 0.876 -3.818 0.627; C -1.161 -3.236 1.897; N -2.427 -2.539 2.001; C -3.371 -2.975 0.999; C -2.989 -2.682 3.322; H -0.925 -3.043 -0.224; H 1.514 -3.589 -0.227; H 1.480 -3.699 1.530; H 0.562 -4.861 0.550; H -0.565 -2.989 2.780; H -1.320 -4.332 1.910; H -2.986 -2.780 -0.001; H -3.599 -4.053 1.079; H -4.306 -2.424 1.111; H -3.220 -3.731 3.579; H -3.915 -2.107 3.397; H -2.290 -2.300 4.069"}}, {"species": "H2O", "name": "water", "formula": "H2O", "smiles": "O", "spin": "singlet"}, {"species": "Al(OH)(dmap)2", "name": "bis(1-dimethylamino-2-propoxo)(hydroxo)aluminium", "formula": "C10H25AlN2O3", "spin": "singlet", "starts_relaxed": {"by the learned potential": 40, "by DFT, until clearly higher": 2}, "in_PBE0-D3(BJ)": {"bonds_to_the_centre": [{"ligand": "OH", "count": 1, "distances_Å": {"Al–O": 1.752}, "bond_order": 0.65, "relaxed_force_constant_N_per_m": 302, "ligand's_intrinsic_charge_e": -0.56}, {"ligand": "dmap", "count": 2, "binds": "by 2 of its 2 possible donor atoms", "distances_Å": {"Al–O": 1.772, "Al–N": 2.108}, "sum_of_those_bonds'_orders": 0.94, "ligand's_intrinsic_charge_e": -0.35}], "angles_degrees": {"N–Al–N": [165], "N–Al–O": [84, 89, 90, 98], "O–Al–O": [113, 116, 131]}, "centre's_charge_e": {"intrinsic": 1.26, "Bader": 2.53}, "dipole_moment_D": 1.25, "highest_filled_level_eV": -6.73, "orbital_gap_eV": 6.52, "zero_point_energy_kJ_per_mol": 951.2, "entropy_at_298_K_J_per_mol_K": 578, "strongest_harmonic_infrared_bands_[cm⁻¹,km/mol]": [[379, 132], [742, 158], [1183, 214], [2942, 134], [3019, 317]], "atoms_Å": "Al 0.000 0.000 0.000; O 1.674 -0.018 0.515; H 2.335 0.359 -0.060; O -0.279 0.466 -1.687; C -0.120 -0.486 -2.684; C 0.737 0.036 -3.820; C 0.499 -1.748 -2.078; N -0.084 -1.968 -0.751; C -1.467 -2.434 -0.855; C 0.700 -2.915 0.038; H -1.105 -0.750 -3.106; H 1.726 0.312 -3.446; H 0.278 0.923 -4.256; H 0.858 -0.713 -4.608; H 1.571 -1.585 -1.933; H 0.368 -2.627 -2.722; H -1.880 -2.529 0.147; H -1.512 -3.398 -1.376; H -2.065 -1.705 -1.400; H 0.251 -3.000 1.027; H 0.720 -3.903 -0.438; H 1.711 -2.531 0.152; O -1.131 -0.462 1.275; C -1.486 0.470 2.242; C -1.305 -0.087 3.640; C -0.639 1.730 2.053; N -0.467 1.969 0.616; C -1.713 2.421 -0.003; C 0.593 2.934 0.355; H -2.549 0.739 2.122; H -1.930 -0.971 3.773; H -1.581 0.647 4.401; H -0.263 -0.378 3.792; H 0.357 1.551 2.466; H -1.076 2.604 2.553; H -2.038 3.374 0.433; H -2.493 1.676 0.147; H -1.553 2.534 -1.073; H 0.335 3.923 0.753; H 1.514 2.586 0.820; H 0.745 3.011 -0.722"}}, {"species": "Hdmap", "name": "1-dimethylamino-2-propanol", "formula": "C5H13NO", "smiles": "C[C@H](O)CN(C)C", "spin": "singlet"}], "run_times": ["search over shapes, conformers and spins, with the learned potential OrbMol-v2, 4 runs (3 to 58 atoms): 13 to 1,039 s each on 4 vCPUs (AMD EPYC).", "PBE0-D3(BJ) relaxations and vibrations, in the DFT code (58 atoms): 712 s on 32 vCPUs (AMD EPYC).", "single points in four functionals, with PBE0's charges and bond orders, in the DFT code, 2 runs (58 to 61 atoms): 462 to 471 s each on 32 vCPUs (AMD EPYC).", "PBE0-D3(BJ) relaxations and vibrations, in the DFT code (3 atoms): 7 s on 4 vCPUs (AMD EPYC).", "single points in four functionals, with PBE0's charges and bond orders, in the DFT code (3 atoms): 13 s on 4 vCPUs (AMD EPYC).", "PBE0-D3(BJ) relaxations and vibrations, in the DFT code (41 atoms): 504 s on 16 vCPUs (AMD EPYC).", "single points in four functionals, with PBE0's charges and bond orders, in the DFT code (41 atoms): 277 s on 16 vCPUs (AMD EPYC).", "PBE0-D3(BJ) relaxations and vibrations, in the DFT code (20 atoms): 37 s on 8 vCPUs (AMD EPYC).", "single points in four functionals, with PBE0's charges and bond orders, in the DFT code (20 atoms): 79 s on 8 vCPUs (AMD EPYC).", "search for the saddle point, with the learned potential OrbMol-v2 (61 atoms): 3,648 s on 4 vCPUs (AMD EPYC).", "PBE0-D3(BJ) saddle search and vibrations, in the DFT code (61 atoms): 713 s on 32 vCPUs (AMD EPYC)."]}